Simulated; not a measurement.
{"material": "amorphous Ge₄₅As₆Se₄₉", "nominal_atomic_percent": {"As": 6.0, "Ge": 45.0, "Se": 49.0}, "how_its_cells_were_made": "A learned potential (a NEP) cooled 6 melts of about 100 atoms (starting temperature 1200 K) at 0.7 K/ps, under 0.3 GPa, and another, PET-MAD, annealed them. VASP, in r²SCAN+rVV10 without spin, then relaxed each glass's atoms and volume at 0 K. The melts were cooled under a load, which was chosen to bring six trial glasses near their measured densities. So fast a quench leaves more disorder than a real glass has, and the composition may really crystallise or unmix.", "cell": "Number 6 of 6. One cell's values scatter about the glass's.", "atoms_in_the_cell": {"As": 6, "Ge": 45, "Se": 49}, "structure": {"method": "A learned potential's quench, last relaxed in r²SCAN+rVV10 by our DFT code.", "cubic_cell_side_angstrom": 13.943, "positions_angstrom": {"As": [[2.18, 11.07, 9.81], [13.66, 6.91, 3.85], [8.12, 1.9, 6.8], [9.04, 1.71, 9.1], [7.72, 8.6, 9.29], [0.63, 7.56, 1.6]], "Ge": [[11.54, 8.26, 3.77], [11.07, 1.83, 0.15], [6.43, 2.71, 11.4], [8.87, 10.73, 8.72], [5.44, 12.74, 1.34], [8.96, 0.01, 2.5], [9.63, 7.18, 5.11], [0.91, 12.84, 0.55], [12.37, 6.89, 0.79], [12.37, 2.82, 6.81], [5.6, 5.8, 1.76], [1.79, 10.06, 12.02], [0.6, 13.46, 8.68], [5.96, 6.27, 12.08], [4.05, 9.69, 9.0], [3.21, 1.84, 13.28], [13.9, 3.87, 1.72], [11.83, 12.3, 3.1], [12.49, 3.34, 11.36], [10.18, 9.84, 6.78], [11.74, 10.48, 4.91], [8.9, 5.65, 0.29], [5.98, 6.22, 6.67], [5.89, 2.61, 7.61], [6.59, 8.55, 7.11], [7.06, 8.52, 0.88], [4.54, 4.21, 3.59], [11.27, 1.07, 8.31], [7.93, 10.5, 2.19], [5.17, 4.81, 8.59], [13.75, 7.88, 11.6], [7.9, 5.32, 5.42], [1.06, 0.93, 3.91], [3.47, 12.72, 11.29], [3.05, 3.46, 9.54], [1.16, 8.6, 4.94], [12.17, 12.23, 10.23], [1.37, 11.71, 4.14], [7.66, 13.74, 9.9], [6.05, 12.67, 11.79], [0.05, 5.58, 8.93], [2.25, 0.97, 6.12], [2.45, 7.18, 6.57], [6.59, 13.16, 4.77], [9.97, 12.16, 1.06]], "Se": [[1.15, 5.18, 6.86], [13.85, 10.27, 6.13], [2.12, 7.72, 12.22], [2.8, 9.71, 3.7], [11.19, 13.51, 13.41], [11.94, 4.35, 8.91], [12.74, 0.34, 4.26], [13.38, 10.05, 12.48], [12.09, 6.41, 12.42], [7.77, 6.74, 2.45], [9.84, 11.5, 10.72], [13.77, 11.07, 2.19], [2.5, 13.8, 2.31], [4.15, 3.74, 11.78], [8.13, 7.65, 12.77], [7.42, 11.82, 0.05], [5.87, 9.53, 10.56], [5.88, 11.07, 3.4], [0.69, 1.9, 7.75], [10.6, 7.51, 7.31], [7.36, 12.36, 7.93], [1.56, 5.44, 0.9], [10.82, 8.55, 1.49], [4.75, 7.85, 0.74], [11.77, 4.92, 1.99], [1.01, 3.31, 3.77], [1.91, 0.57, 11.58], [6.96, 3.7, 3.98], [5.45, 0.7, 13.2], [12.49, 0.95, 10.39], [13.4, 7.89, 9.26], [6.67, 4.45, 13.87], [9.93, 2.2, 2.18], [7.09, 5.0, 10.08], [1.37, 4.83, 10.71], [4.81, 10.11, 6.79], [2.55, 12.83, 7.12], [6.61, 0.65, 2.61], [4.32, 6.5, 4.94], [12.01, 12.75, 7.71], [3.26, 7.43, 8.79], [9.12, 13.13, 4.73], [10.15, 3.19, 12.39], [3.01, 11.4, 13.57], [9.18, 4.07, 6.97], [4.31, 2.13, 5.75], [5.48, 1.11, 9.45], [13.52, 2.05, 0.27], [8.2, 9.25, 5.33]]}}, "density": {"method": "The volume that VASP's r²SCAN+rVV10 gave after the learned potential's quench.", "known_error": "It was about 4% under the measured density in 32 chalcogenide glasses and films.", "g_per_cm3": 4.65}, "thermal_conductivity": {"method": "Calculated by the harmonic theory of Allen and Feldman, in r²SCAN+rVV10 without spin, by our plane-wave PAW DFT code. That relaxed the cell's atoms again at its volume, to 0.003 eV/Å, and found its force constants by perturbation theory, at 300 eV and Γ. They were interpolated to 4×4×4 wavevectors, with the long-ranged forces of the Born charges. A mode's diffusivity sums its couplings to the others by the heat flux, and we gave that sum's delta function a Gaussian's standard deviation of 0.42 meV, which is four spacings of the lower half of the modes. The modes have Bose–Einstein statistics, and the structure is frozen at every temperature. Anharmonicity, the long free paths of sound waves, any electrons' heat and a film's interfaces are left out.", "known_error": "It usually reads low, and it failed its check on changes. For about 35 chalcogenide glasses and films at room temperature, it gave a median of about 0.75 of the measured value, and 0.6 to 1.15 for eight in ten. Most bulk selenides read about 0.7, as did Ge₂Sb₂Te₅, the best-measured film, while one laboratory's films and two Te-rich glasses mostly read high. It followed the changes among bulk Ge–Ga–Se glasses, but among like tellurides it did worse than assuming none. Other temperatures are unchecked, and many such glasses soften or crystallise below 600 K.", "at_300_k_w_per_m_k": 0.191, "along_x_y_and_z_at_300_k_w_per_m_k": [0.178, 0.21, 0.184], "by_temperature_w_per_m_k": {"100 K": 0.169, "150 K": 0.181, "200 K": 0.187, "250 K": 0.189, "300 K": 0.191, "400 K": 0.192, "500 K": 0.193, "600 K": 0.193}}, "dielectric_response": {"method": "Perturbation theory in r²SCAN+rVV10 by our DFT code, on one shifted k-point, with the ions' part from the harmonic modes at Γ. One soft mode can dominate that part in a cell.", "known_error": "These weren't checked against measurements, and defect levels in a quenched cell's gap can inflate them. In 99 chalcogenide cells the electronic constant was a median 6% above that of a method in VASP, and the static one 9%. In this cell, the program warned that the k-points may be too few for this response.", "electronic_dielectric_constant": 10.7, "static_dielectric_constant": 18.7, "mean_born_charges_e": {"As": -0.22, "Ge": 2.05, "Se": -1.86}}, "run_times": ["r²SCAN+rVV10 relaxation, perturbation theory with a field and Allen–Feldman sums in our DFT code (100 atoms): 961 s on 16 vCPUs (AMD EPYC)."]}